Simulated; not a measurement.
{"formula": "Sb2S3", "space_group": "Pnma", "property": "the elastic constants, and the bulk, shear and Young's moduli", "method": {"name": "small strains, starting from the crystal as relaxed in MS2", "program": "VASP 6.6.1", "run_in": "MS2", "as_run": ["VASP strained the relaxed crystal, in MS2."], "by_quantity": ["bulk modulus: MS2, Hill's mean"], "in_general": "The cell is strained slightly along each independent direction, its atoms are relaxed, and the elastic constants are read from the stresses, in the ground state's own method and magnetic order. The moduli are Hill's means for a dense polycrystal at 0 K. They say how a perfect crystal gives at first, and nothing of when it yields or breaks. Our DFT code, VASP or ABINIT gives the forces and stresses, and our own scripts fit the constants to them. Outside our DFT code they also relax the atoms, and they correct VASP's stress for its cutoff.", "caveats": ["The moduli of chains, molecules or separate atoms can depend strongly on how dispersion forces are treated. In our tests on seven such crystals, rVV10 multiplied r²SCAN's bulk modulus by 1.0 to 2.1, most in a noble gas and least in those with hydrogen bonds."]}, "notes": ["VASP strained the relaxed crystal, in MS2.", "The moduli of chains, molecules or separate atoms can depend strongly on how dispersion forces are treated. In our tests on seven such crystals, rVV10 multiplied r²SCAN's bulk modulus by 1.0 to 2.1, most in a noble gas and least in those with hydrogen bonds."], "caution": "Some of these results are doubtful; see the notes after them.", "values": {"bulk_modulus_in_GPa": 24, "shear_modulus_in_GPa": 16, "Young's_modulus_in_GPa": 40}, "structure": {"cell": {"a": 11.692, "b": 3.835, "c": 11.209}, "sites": [["Sb", "4c", 0.0306, 0.25, 0.173], ["Sb", "4c", 0.3537, 0.25, 0.9663], ["S", "4c", 0.0467, 0.25, 0.6236], ["S", "4c", 0.2028, 0.25, 0.3101], ["S", "4c", 0.375, 0.25, 0.5593]], "relaxed_in": "MS2", "starting_structure": "a measured one from the Crystallography Open Database"}, "notes_on_the_results": {"notes": ["Elastic constants in GPa (atoms relaxed under strains of about 1%, x along a and y in the plane of a and b): C₁₁ = 23.9, C₁₂ = 13.2, C₁₃ = 11.3, C₂₂ = 95.6, C₂₃ = 22.0, C₃₃ = 42.1, C₄₄ = 29.9, C₅₅ = 15.9, C₆₆ = 8.4.", "A polycrystal, by Hill's mean: bulk modulus 24.1 GPa, shear modulus 16.1 GPa, Young's modulus 39.6 GPa, Poisson's ratio 0.23. The crystal is so anisotropic that the mean is only a rough guide, since Reuss's and Voigt's bounds put the bulk modulus between 20.0 and 28.3 GPa."]}, "run_times": {"this_calculation": ["The learned potential PET-OMat, finite-difference Hessian to precondition DFT's relaxation, 7 runs (20 atoms): 9 to 10 s each on 4 vCPUs (Intel Xeon), summing to 69 s.", "VASP, MS2 relaxation in a fixed cell for the elastic constants, 7 runs (20 atoms, 40 k-points): from 15 min (5 steps) to 47 min (10 steps) on 16 vCPUs, summing to 3.8 h.", "Together these used 60 vCPU-hours."]}}